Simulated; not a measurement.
{"formula": "Nb3Pd2Cu", "space_group": "P4/mmm", "property": "relaxed structure and formation energy", "method": {"name": "r²SCAN", "program": "dft", "known_error": "On alloys and other crystals with few anions or none in our tests, it missed measured formation enthalpies by 0.05 eV per atom and volumes by 1.5% on average. Its competing phases and elements may have used any of our builds. Put on one zero, their energies agreed within 0.13 meV per atom in nine of ten, but about one magnetic run in fifty ended in another state."}, "notes": ["A learned potential took the relaxation's first steps, and DFT finished it. No distortion of lower symmetry was looked for, except any that an order of spins or orbitals brings, so the crystal may be unstable against one.", "The hull is built from a list of measured and predicted phases of these elements, in the same method. Most of those were relaxed by a learned potential and then loosely by DFT, which in a few left the potential's cell as it was.", "In our tests the cohesive energies of 22 transition metals missed by 0.4 eV per atom on average, and a compound carries its elements' errors in proportion.", "The states at the Fermi level are averaged over about 0.1 eV.", "A label such as Nb1 counts that element's sites, in the structure's order.", "The formation energy is relative to bcc Nb, fcc Pd (ferromagnetic in r²SCAN, unlike the real metal; the moments lower that metal by about 10 meV per Pd atom) and fcc Cu.", "Our list of phases has no other structure of this formula, so none was compared."], "values": {"formation_energy_eV_per_atom": -0.174, "energy_above_hull_meV_per_atom": 62, "cohesive_energy_eV_per_atom": 5.41, "band_gap_eV": 0.0, "states_at_fermi_level_per_eV_per_atom": 0.66, "unenhanced_sommerfeld_coefficient_mJ_per_K2_per_mol_of_atoms": 1.55, "density_g_per_cm3": 9.82, "volume_Å3_per_atom": 15.65, "magnetic_order": "none", "dimensions_of_bonding": 3, "is_polar": false, "nearest_neighbours_Å": {"Nb–Cu": 2.75, "Nb–Nb": 2.78, "Pd–Pd": 2.78}, "neighbours": {"Nb1": "4 Nb at 2.78 Å and 8 Pd at 2.85 Å [cuboctahedron]", "Nb2": "4 Cu at 2.75 Å, 4 Nb at 2.78 Å and 4 Pd at 2.87 Å [cuboctahedron]", "Pd": "4 Pd at 2.78 Å and 8 Nb (4 at 2.85 and 4 at 2.87 Å) [cuboctahedron]", "Cu": "8 Nb at 2.75 Å and 4 Cu at 2.78 Å [cuboctahedron]"}, "lowest_mixture_of_other_formulas": [{"formula": "Nb2Pd", "space_group": "Fmmm", "share_of_atoms": 0.667, "formation_energy_eV_per_atom": -0.244, "structure_is_from": "the Materials Project"}, {"formula": "NbPd2", "space_group": "Immm", "share_of_atoms": 0.167, "formation_energy_eV_per_atom": -0.436, "structure_is_from": "the Materials Project"}, {"formula": "Cu", "share_of_atoms": 0.167}], "energy_above_that_mixture_meV_per_atom": 62}, "structure": {"cell": {"a": 2.782, "c": 12.133}, "sites": [["Nb", "1a", 0, 0, 0], ["Nb", "2g", 0, 0, 0.3415], ["Pd", "2h", 0.5, 0.5, 0.1695], ["Cu", "1d", 0.5, 0.5, 0.5]], "relaxed_in": "r²SCAN", "before_relaxation": {"source": "a calculated one from the Alexandria database", "space_group": "P4/mmm", "cell": {"a": 2.81, "c": 12.225}, "sites": [["Nb", "1a", 0, 0, 0], ["Nb", "2g", 0, 0, 0.3406], ["Pd", "2h", 0.5, 0.5, 0.1692], ["Cu", "1d", 0.5, 0.5, 0.5]]}}, "notes_on_the_results": {"notes": ["No lower state came from starting with parallel or opposed spins."]}, "run_times": {"relaxation_and_ground_state": ["The learned potential PET-MAD, first guess at the structure, which DFT may not use (6 atoms): 9 s on 4 vCPUs (AMD EPYC).", "r²SCAN single point, 14 runs: from 7 s (6 atoms, 400 k-points, light settings) to 27 s (12 atoms, 200 k-points, spin-polarised, light settings) on 4 vCPUs (AMD EPYC), summing to 3.3 min.", "r²SCAN relaxation (6 atoms, 507 k-points, 5 steps): 17 s on 4 vCPUs (AMD EPYC).", "r²SCAN relaxation (6 atoms, 900 k-points, 4 steps): 9 s on 16 vCPUs (AMD EPYC).", "r²SCAN single point with band energies (6 atoms, 484 k-points, bands at 238 k-points): 14 s on 4 vCPUs (AMD EPYC).", "Together these used 18 vCPU-minutes."]}}